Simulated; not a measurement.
{"formula": "C8H6Cl3NO", "space_group": "Pc", "property": "refractive index and optical absorption", "method": {"name": "r²SCAN+rVV10 by independent particles, moved to HSE06's gap, without excitons, local fields, phonons or spin–orbit coupling", "program": "dft", "known_error": "In our tests on three crystals of molecules or rare-gas atoms the refractive index was 6 to 9% too high, partly because their relaxed cells are denser than the measured ones."}, "notes": ["Local fields, which are strong in a molecule or a molecular ion, would lower the index most along its bonds, and can halve the birefringence, though they hardly changed a carbonate's.", "The onsets rest on HSE06's gap, which is too narrow in such crystals, and leave out excitons, which lower a real edge and so take back much of that error, or reverse it. In our two tests, that gap lay 0.3 and 0.4 eV above the measured edge of absorption.", "Coordinates of k are in the reciprocal axes of the conventional cell.", "The remaining notes are on the crystal's structure and ground state.", "In a crystal of molecules, the gap in r²SCAN+rVV10 was typically 35 to 45% narrower than by G₀W₀ in our tests."], "structure": {"cell": {"a": 3.723, "b": 12.54, "c": 9.565, "beta": 102.02}, "sites": [["C", "2a", 0, 0.0062, 0], ["C", "2a", -0.0392, 0.111, 0.0711], ["C", "2a", 0.1827, 0.3713, 0.5808], ["C", "2a", 0.1885, 0.2659, 0.6249], ["C", "2a", 0.7941, 0.321, 0.3567], ["C", "2a", 0.7975, 0.2161, 0.4027], ["C", "2a", 0.9852, 0.3993, 0.4463], ["C", "2a", 0.996, 0.1865, 0.5373], ["H", "2a", 0.0683, 0.1749, 0.0147], ["H", "2a", 0.0909, 0.1105, 0.1841], ["H", "2a", 0.3341, 0.4313, 0.6503], ["H", "2a", 0.6406, 0.1565, 0.3347], ["H", "2a", 0.6688, 0.1262, 0.0644], ["H", "2a", 1.0119, 0.0683, 0.6917], ["O", "2a", 0.0295, 0.0008, 0.3747], ["N", "2a", 0.995, 0.0811, 0.585], ["Cl", "2a", 0.4445, 0.2325, 0.7913], ["Cl", "2a", 0.5464, 0.3532, 0.1889], ["Cl", "2a", 0.9791, 0.4694, 0.8935]], "relaxed_in": "r²SCAN+rVV10", "starting_structure": "a measured one from the Crystallography Open Database"}, "values": {"refractive_index_at_long_wavelengths": 1.82, "electronic_permittivity": 3.33, "refractive_index_at_589_nm": 1.87, "refractive_index_at_589_nm_by_polarisation": {"at 17° from a": 1.6, "at 29° from c": 1.99, "along b": 2.0}, "birefringence_at_long_wavelengths": 0.35, "birefringence_at_589_nm": 0.403, "abbe_number": 22, "onset_of_direct_absorption_at_1_per_μm_eV": 4.56, "onset_above_band_gap_eV": 0.27, "onset_of_direct_absorption_at_10_per_μm_eV": 4.57, "direct_absorption_at_589_nm_per_μm": 0, "efficiency_of_an_ideal_solar_cell_0.5_μm_thick_by_direct_absorption_percent": 0.0}, "ground_state": {"method": "r²SCAN+rVV10", "program": "dft", "energy_above_hull_meV_per_atom": 240, "magnetic_order": "none"}, "notes_on_the_results": {"notes": ["Every transition is moved up by 0.79 eV, which makes the least direct gap 4.56 eV, as in HSE06. The band gap in HSE06 is 4.30 eV, and without phonons nothing is absorbed between the two.", "The transition across r²SCAN+rVV10's least direct gap, at the zone-boundary point k = (0, 0.5, 0), is weak: its Kane energy 2|p|²/m is 0.67 eV, as a mean over polarisations. That is summed over the 2 transitions within about 0.03 eV of the lowest. The first transition at that point whose mean Kane energy is 1 eV or more lies 0.10 eV higher. But absorption is strong just above that gap, so the transition across the least direct gap doesn't describe the edge.", "The polarisations' onsets lie close together: their spread, from where one reaches 1 per μm to where all do, is 0.04 eV.", "Up to 12 eV, the mean ε₂, smoothed by 0.1 eV, has 6 peaks, of which the lowest in energy and the most prominent are 5.5 at 4.8 eV, 4.1 at 5.5 eV, 1.6 at 8.3 eV and 4.3 at 11.8 eV.", "The remaining notes are on the crystal's structure and ground state.", "Its volume ends 7% smaller than in the measured structure from which it began. The calculation leaves out thermal and zero-point expansion."]}, "run_times": {"this_property": ["HSE06 single point with band energies (38 atoms, 12 k-points, bands at 5 k-points): 28 s on 16 vCPUs (AMD EPYC).", "r²SCAN+rVV10 single point with independent-particle optics (38 atoms, 48 k-points, 170 bands, k·p interpolation between the k-points): 34 s on 16 vCPUs (AMD EPYC).", "r²SCAN+rVV10 single point with independent-particle optics (38 atoms, 48 k-points, 1 k-point for the optics, 61 empty bands): 24 s on 16 vCPUs (AMD EPYC).", "Together these used 23 vCPU-minutes."]}}